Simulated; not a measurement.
{"formula": "PbHfCl6", "space_group": "P-31c", "property": "band gap", "method": {"name": "HSE06, without phonons or spin–orbit coupling, but for the values that name the coupling", "program": "dft", "known_error": "In our tests on ten halides of Tl or Pb, HSE06 without spin–orbit coupling missed the measured gap by 0.3 eV on average, either way."}, "notes": ["HSE06's band edges were sought on its k-mesh, at points where the ground state's bands lie at or near their edges, and where its own levels pointed to a narrower gap. So a place that symmetry doesn't fix is usually taken from those bands, and is only rough.", "The change that spin–orbit coupling makes to the gap is from HSE06 made self-consistent with it.", "In our tests on five halides of Tl or Pb, HSE06's gap with the coupling was 0.4 to 1.0 eV narrower than the measured one.", "Coordinates of k are in the reciprocal axes of the conventional cell."], "values": {"band_gap_eV": 4.95, "gap_type": "indirect", "valence_top_at": "near k = (0.67, −0.33, 0.37)", "conduction_bottom_at": "near k = (0.17, 0.17, 0.39)", "least_direct_gap_eV": 4.98, "least_direct_gap_at": "near k = (0.17, 0.17, 0.39)", "band_gap_with_spin_orbit_eV": 4.54, "gap_type_with_spin_orbit": "indirect, but nearly direct", "least_direct_gap_with_spin_orbit_eV": 4.56}, "structure": {"cell": {"a": 6.953, "c": 11.469}, "sites": [["Pb", "2a", 0, 0, 0.25], ["Hf", "2c", "1/3", "2/3", 0.25], ["Cl", "12i", 0.0456, 0.3787, 0.1255]], "relaxed_in": "r²SCAN+rVV10", "starting_structure": "a guess, made by putting other elements into another crystal's structure, and relaxing or resizing it with learned potentials"}, "ground_state": {"method": "r²SCAN+rVV10", "program": "dft", "energy_above_hull_meV_per_atom": 15, "band_gap_eV": 4.18, "band_gap_with_spin_orbit_eV": 3.86, "magnetic_order": "none"}, "run_times": {"this_property": ["HSE06 single point with band energies, 2 runs (16 atoms, 12 k-points): 37 s (bands at 2 k-points) and 44 s (bands at 6 k-points) on 16 vCPUs (Intel Xeon).", "HSE06+SOC single point with band energies (16 atoms, 12 k-points, bands at 2 k-points): 3.1 min on 32 vCPUs (Intel Xeon).", "Together these used 2.0 vCPU-hours."]}}